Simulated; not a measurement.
{"series": "decomposition of an adsorbed fragment, as the crystal changes (reaction: PH₂* → PH* + H*; face: (001)-2×1; cover of the other sites: H; site: the two atoms of one dimer; other atom's group: nothing)", "what_changes": "the crystal", "about": "These values are gathered from the members' own records, and the series may have further members that aren't given here. A pair of members is compared in the methods that have both. The methods disagree on it if two put it in opposite orders, each by more than any stated margin, and it's otherwise too close to tell if one is within that margin. Signs are counted likewise. A percentage is null where the mean size is within the margin. Agreement between methods doesn't show that they're right.", "quantities": [{"quantity": "the barrier from the lowest earlier minimum on the surface to the saddle, in eV", "methods_and_checks": [{"for": ["3C-SiC, at the two atoms of one dimer (Si–PH₂ and bare Si)"], "about": "Plane-wave PAW DFT on slabs in the DFT code, with no zero-point terms. A learned potential proposed the structures, r²SCAN+rVV10 converged them, and any other method is a single point on those. This sort of step missed our check against measurements. Against a barrier that we estimated from the measured lifetime of SiH₃ on Si(001) and an assumed prefactor, with zero-point terms added and the lowest of our mechanisms, r²SCAN+rVV10 was 0.34 eV too low (36% of its size). On the same structures the error was 0.34 eV (37%) in HSE06-D3(BJ), 0.53 eV (56%) in rev-vdW-DF2, 0.40 eV (43%) in RPBE. RPBE has no dispersion term, so can put a state that dispersion binds, as it does a large adsorbed molecule, far too high. The methods' agreement is therefore also counted without it."}, {"for": ["diamond, at the two atoms of one dimer (C–PH₂ and bare C)"], "about": "Plane-wave PAW DFT on slabs in the DFT code, with no zero-point terms. A learned potential proposed the structures, r²SCAN+rVV10 converged them, and any other method is a single point on those. This sort of step missed our check against measurements. Against a barrier that we estimated from the measured lifetime of SiH₃ on Si(001) and an assumed prefactor, with zero-point terms added and the lowest of our mechanisms, r²SCAN+rVV10 was 0.34 eV too low (36% of its size). On the same structures the error was 0.34 eV (37%) in HSE06-D3(BJ), 0.53 eV (56%) in rev-vdW-DF2, 0.40 eV (43%) in RPBE. RPBE has no dispersion term, so can put a state that dispersion binds, as it does a large adsorbed molecule, far too high. The methods' agreement is therefore also counted without it. A value “on a cluster” is a hybrid's on the slab, corrected to the named method on a cluster that is cut from it, and so isn't independent of that hybrid's."}], "members": [{"member": "3C-SiC, at the two atoms of one dimer (Si–PH₂ and bare Si)", "r²SCAN+rVV10": 1.06, "HSE06-D3(BJ)": 1.06, "rev-vdW-DF2": 1.0, "RPBE": 1.0, "ωB97M-V": 1.24}, {"member": "diamond, at the two atoms of one dimer (C–PH₂ and bare C)", "r²SCAN+rVV10": 0.68, "CCSD(T) on a cluster": 0.78, "HSE06-D3(BJ)": 0.7, "rev-vdW-DF2": 0.56, "RPBE": 0.59, "ωB97M-V": 0.81}], "agreement": {"margin": 0.03, "all methods but RPBE and CCSD(T) on a cluster": {"on_each_member's_sign": {"agree": 2, "disagree": 0}, "on_each_pair's_order": {"agree": 1, "disagree": 0}}, "all methods": {"on_each_member's_sign": {"agree": 2, "disagree": 0}, "on_each_pair's_order": {"agree": 1, "disagree": 0}}, "HSE06-D3(BJ) against r²SCAN+rVV10": {"on_each_member's_sign": {"agree": 2, "disagree": 0}, "on_each_pair's_order": {"agree": 1, "disagree": 0}, "mean_difference": 0.01, "mean_absolute_difference_as_percent_of_the_mean_size": 1.1, "mean_absolute_difference_in_changes_between_members_as_percent_of_their_mean_size": 5.3}, "rev-vdW-DF2 against r²SCAN+rVV10": {"on_each_member's_sign": {"agree": 2, "disagree": 0}, "on_each_pair's_order": {"agree": 1, "disagree": 0}, "mean_difference": -0.09, "mean_absolute_difference_as_percent_of_the_mean_size": 10.3, "mean_absolute_difference_in_changes_between_members_as_percent_of_their_mean_size": 15.8}, "ωB97M-V against r²SCAN+rVV10": {"on_each_member's_sign": {"agree": 2, "disagree": 0}, "on_each_pair's_order": {"agree": 1, "disagree": 0}, "mean_difference": 0.155, "mean_absolute_difference_as_percent_of_the_mean_size": 17.8, "mean_absolute_difference_in_changes_between_members_as_percent_of_their_mean_size": 13.2}, "RPBE against r²SCAN+rVV10": {"on_each_member's_sign": {"agree": 2, "disagree": 0}, "on_each_pair's_order": {"agree": 1, "disagree": 0}, "mean_difference": -0.075, "mean_absolute_difference_as_percent_of_the_mean_size": 8.6, "mean_absolute_difference_in_changes_between_members_as_percent_of_their_mean_size": 7.9}}}, {"quantity": "the largest rise on the whole way from the reactants to the products, any desorption included, in eV", "methods_and_checks": [{"for": ["3C-SiC, at the two atoms of one dimer (Si–PH₂ and bare Si)"], "about": "Plane-wave PAW DFT on slabs in the DFT code, with no zero-point terms. A learned potential proposed the structures, r²SCAN+rVV10 converged them, and any other method is a single point on those. This sort of step missed our check against measurements. Against a barrier that we estimated from the measured lifetime of SiH₃ on Si(001) and an assumed prefactor, with zero-point terms added and the lowest of our mechanisms, r²SCAN+rVV10 was 0.34 eV too low (36% of its size). On the same structures the error was 0.34 eV (37%) in HSE06-D3(BJ), 0.53 eV (56%) in rev-vdW-DF2, 0.40 eV (43%) in RPBE. RPBE has no dispersion term, so can put a state that dispersion binds, as it does a large adsorbed molecule, far too high. The methods' agreement is therefore also counted without it."}, {"for": ["diamond, at the two atoms of one dimer (C–PH₂ and bare C)"], "about": "Plane-wave PAW DFT on slabs in the DFT code, with no zero-point terms. A learned potential proposed the structures, r²SCAN+rVV10 converged them, and any other method is a single point on those. This sort of step missed our check against measurements. Against a barrier that we estimated from the measured lifetime of SiH₃ on Si(001) and an assumed prefactor, with zero-point terms added and the lowest of our mechanisms, r²SCAN+rVV10 was 0.34 eV too low (36% of its size). On the same structures the error was 0.34 eV (37%) in HSE06-D3(BJ), 0.53 eV (56%) in rev-vdW-DF2, 0.40 eV (43%) in RPBE. RPBE has no dispersion term, so can put a state that dispersion binds, as it does a large adsorbed molecule, far too high. The methods' agreement is therefore also counted without it. A value “on a cluster” is a hybrid's on the slab, corrected to the named method on a cluster that is cut from it, and so isn't independent of that hybrid's."}], "members": [{"member": "3C-SiC, at the two atoms of one dimer (Si–PH₂ and bare Si)", "r²SCAN+rVV10": 1.06, "HSE06-D3(BJ)": 1.06, "rev-vdW-DF2": 1.0, "RPBE": 1.0, "ωB97M-V": 1.24}, {"member": "diamond, at the two atoms of one dimer (C–PH₂ and bare C)", "r²SCAN+rVV10": 0.68, "CCSD(T) on a cluster": 0.78, "HSE06-D3(BJ)": 0.7, "rev-vdW-DF2": 0.56, "RPBE": 0.59, "ωB97M-V": 0.81}], "agreement": {"margin": 0.03, "all methods but RPBE and CCSD(T) on a cluster": {"on_each_member's_sign": {"agree": 2, "disagree": 0}, "on_each_pair's_order": {"agree": 1, "disagree": 0}}, "all methods": {"on_each_member's_sign": {"agree": 2, "disagree": 0}, "on_each_pair's_order": {"agree": 1, "disagree": 0}}, "HSE06-D3(BJ) against r²SCAN+rVV10": {"on_each_member's_sign": {"agree": 2, "disagree": 0}, "on_each_pair's_order": {"agree": 1, "disagree": 0}, "mean_difference": 0.01, "mean_absolute_difference_as_percent_of_the_mean_size": 1.1, "mean_absolute_difference_in_changes_between_members_as_percent_of_their_mean_size": 5.3}, "rev-vdW-DF2 against r²SCAN+rVV10": {"on_each_member's_sign": {"agree": 2, "disagree": 0}, "on_each_pair's_order": {"agree": 1, "disagree": 0}, "mean_difference": -0.09, "mean_absolute_difference_as_percent_of_the_mean_size": 10.3, "mean_absolute_difference_in_changes_between_members_as_percent_of_their_mean_size": 15.8}, "ωB97M-V against r²SCAN+rVV10": {"on_each_member's_sign": {"agree": 2, "disagree": 0}, "on_each_pair's_order": {"agree": 1, "disagree": 0}, "mean_difference": 0.155, "mean_absolute_difference_as_percent_of_the_mean_size": 17.8, "mean_absolute_difference_in_changes_between_members_as_percent_of_their_mean_size": 13.2}, "RPBE against r²SCAN+rVV10": {"on_each_member's_sign": {"agree": 2, "disagree": 0}, "on_each_pair's_order": {"agree": 1, "disagree": 0}, "mean_difference": -0.075, "mean_absolute_difference_as_percent_of_the_mean_size": 8.6, "mean_absolute_difference_in_changes_between_members_as_percent_of_their_mean_size": 7.9}}}, {"quantity": "the reaction energy, in eV", "methods_and_checks": [{"for": ["3C-SiC, at the two atoms of one dimer (Si–PH₂ and bare Si)"], "about": "Plane-wave PAW DFT on slabs in the DFT code, with no zero-point terms. A learned potential proposed the structures, r²SCAN+rVV10 converged them, and any other method is a single point on those. This sort of step missed our check against measurements. Against a barrier that we estimated from the measured lifetime of SiH₃ on Si(001) and an assumed prefactor, with zero-point terms added and the lowest of our mechanisms, r²SCAN+rVV10 was 0.34 eV too low (36% of its size). On the same structures the error was 0.34 eV (37%) in HSE06-D3(BJ), 0.53 eV (56%) in rev-vdW-DF2, 0.40 eV (43%) in RPBE. RPBE has no dispersion term, so can put a state that dispersion binds, as it does a large adsorbed molecule, far too high. The methods' agreement is therefore also counted without it."}, {"for": ["diamond, at the two atoms of one dimer (C–PH₂ and bare C)"], "about": "Plane-wave PAW DFT on slabs in the DFT code, with no zero-point terms. A learned potential proposed the structures, r²SCAN+rVV10 converged them, and any other method is a single point on those. This sort of step missed our check against measurements. Against a barrier that we estimated from the measured lifetime of SiH₃ on Si(001) and an assumed prefactor, with zero-point terms added and the lowest of our mechanisms, r²SCAN+rVV10 was 0.34 eV too low (36% of its size). On the same structures the error was 0.34 eV (37%) in HSE06-D3(BJ), 0.53 eV (56%) in rev-vdW-DF2, 0.40 eV (43%) in RPBE. RPBE has no dispersion term, so can put a state that dispersion binds, as it does a large adsorbed molecule, far too high. The methods' agreement is therefore also counted without it. A value “on a cluster” is a hybrid's on the slab, corrected to the named method on a cluster that is cut from it, and so isn't independent of that hybrid's."}], "members": [{"member": "3C-SiC, at the two atoms of one dimer (Si–PH₂ and bare Si)", "r²SCAN+rVV10": -0.29, "HSE06-D3(BJ)": -0.34, "rev-vdW-DF2": -0.28, "RPBE": -0.24, "ωB97M-V": -0.32}, {"member": "diamond, at the two atoms of one dimer (C–PH₂ and bare C)", "r²SCAN+rVV10": -1.01, "CCSD(T) on a cluster": -1.13, "HSE06-D3(BJ)": -1.08, "rev-vdW-DF2": -1.06, "RPBE": -1.0, "ωB97M-V": -1.09}], "agreement": {"margin": 0.03, "all methods but RPBE and CCSD(T) on a cluster": {"on_each_member's_sign": {"agree": 2, "disagree": 0}, "on_each_pair's_order": {"agree": 1, "disagree": 0}}, "all methods": {"on_each_member's_sign": {"agree": 2, "disagree": 0}, "on_each_pair's_order": {"agree": 1, "disagree": 0}}, "HSE06-D3(BJ) against r²SCAN+rVV10": {"on_each_member's_sign": {"agree": 2, "disagree": 0}, "on_each_pair's_order": {"agree": 1, "disagree": 0}, "mean_difference": -0.06, "mean_absolute_difference_as_percent_of_the_mean_size": 9.2, "mean_absolute_difference_in_changes_between_members_as_percent_of_their_mean_size": 2.8}, "rev-vdW-DF2 against r²SCAN+rVV10": {"on_each_member's_sign": {"agree": 2, "disagree": 0}, "on_each_pair's_order": {"agree": 1, "disagree": 0}, "mean_difference": -0.02, "mean_absolute_difference_as_percent_of_the_mean_size": 4.6, "mean_absolute_difference_in_changes_between_members_as_percent_of_their_mean_size": 8.3}, "ωB97M-V against r²SCAN+rVV10": {"on_each_member's_sign": {"agree": 2, "disagree": 0}, "on_each_pair's_order": {"agree": 1, "disagree": 0}, "mean_difference": -0.055, "mean_absolute_difference_as_percent_of_the_mean_size": 8.5, "mean_absolute_difference_in_changes_between_members_as_percent_of_their_mean_size": 6.9}, "RPBE against r²SCAN+rVV10": {"on_each_member's_sign": {"agree": 2, "disagree": 0}, "on_each_pair's_order": {"agree": 1, "disagree": 0}, "mean_difference": 0.03, "mean_absolute_difference_as_percent_of_the_mean_size": 4.6, "mean_absolute_difference_in_changes_between_members_as_percent_of_their_mean_size": 5.6}}}]}